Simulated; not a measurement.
{"subject": "A step of wet etching: the B–O bond of B(OH)₂–OSi(OH)₃, attacked in water by water, with 1 further water molecule", "context": "The cluster is a free molecule that stands for one site of borosilicate glass, with no lattice to hold it. The etchant is met in rinses and every aqueous bath. Clusters and etchants are crossed systematically, so this needn't be a workable etch, and one step's rate isn't a film's etch rate.", "cluster_smiles": "O[Si](O)(O)[O:2][B:1](O)O", "etchant_smiles": "[OH2:3]", "numbered_atoms": "1 is the centre, 2 leaves it, and 3 or an atom like it attacks. Protons on N, O, S and halogens are free to move, so the names are of the starting forms.", "total_charge": 0, "method": {"search": "A learned potential (OrbMol-v2), with a correction for the solvent that we fitted to DFT, searched at random for the complexes, intermediates and saddles, with protons passing directly or by way of the other molecules. It kept only paths on which the named etchant breaks the named bond, though a water may bind the centre too, and which leave the cluster's other bonds whole. So an attack by another of the molecules, on another bond or on a capping group may be faster. Most of that search ran on a quicker network that we taught to copy the potential, which then refined the lowest. All structures are closed shells, so no path by way of radicals, or of the solid's own electrons and holes, was searched.", "structures_and_vibrations": "B3LYP-D4 in PySCF, in a C-PCM continuum of water with SMD's radii (but at least 2 Å for metals), then converged the lowest candidates, followed each saddle downhill to both its ends by relaxations in short steps, and gave the vibrations, by differences of its forces. Its basis is def2-SVP on H to F, and def2-TZVP on heavier atoms without the main groups' f functions, with diffuse functions on N, chalcogens and halogens. Every structure, vibration and energy here is from DFT or beyond. ", "energies": "Final energies are single points by PySCF, in the def2-TZVPD basis with density fitting, in SMD's continuum of water at 25 °C, with SMD18's radii for Br and I and at least 2 Å for each metal. Elements past Kr have def2's scalar-relativistic core potentials, and there is no other relativity, no spin–orbit coupling and no counterpoise correction. The second continuum is C-PCM, with 1.2 times the van der Waals radii (1.32 Å for H, and at least 2.4 Å for metals) and no surface tensions. The values in a vacuum are on the same structures. There most ions with two or more negative charges don't bind their last electrons, which only the basis holds in. CCSD(T) is a composite estimate of its basis limit in a vacuum, with ωB97M-V's solvation energy added: Hartree–Fock in quadruple zeta, MP2's correlation extrapolated from triple and quadruple zeta (both by PySCF), and Psi4's DLPNO-CCSD(T) less its local MP2 in triple zeta, with its normal cut-offs, but for a tight one on pairs and looser ones on triples. The bases are jun-cc-pV(n+d)Z for H, B to F and Al to Cl, cc-pwCVnZ for the d block, and aug-cc-pwCVnZ less its highest diffuse shell for the heavier p block, with core potentials from Cu on. The d block's outer cores and the heavier p block's d shells are correlated, and other cores are frozen. On 14 small reactions of ours, the local approximation was 0.014 eV (0.6% of their mean size) from canonical CCSD(T) on average, and at most 0.04 eV (3%), and bound every complex a little too weakly.", "charges_and_bond_orders": "Charges, Wiberg's bond orders (both in intrinsic atomic orbitals) and frontier levels are ωB97M-V's in SMD. Atoms are numbered by their lines in that point's own structure, and angles are in degrees.", "free_energies": "A free energy adds to each method's energy the zero-point and thermal terms of a rigid rotor and harmonic oscillator, with Grimme's free-rotor entropy for soft modes, at 1 mol/L. Each state is the lowest arrangement that was found for it, with no symmetry number or entropy of conformers, so values are for one bond. Changes of conformer and of hydrogen bonds, the moves of protons away from an intermediate's centre or within the reactants' and products' complexes, and a metal's uptake of water are all taken to be fast.", "barriers_and_rates": "The barrier is the largest rise in free energy along the path, from the separate reactants, their complex, or any intermediate that is reached before that rise's top. B3LYP-D4, with estimated thermal terms, judges which minima off the path are so reached. But where such a minimum seemed deep enough to raise the barrier, and its way in lay within about 30 kJ/mol of that top, ωB97M-V at 25 °C settles it for all methods. Every method's barrier is along the path that is lowest by ωB97M-V, which needn't be its own lowest. Rates are Eyring's, with no tunnelling or recrossing. The continuum is that of pure water at 25 °C at every temperature, which is a rough stand-in for a hot or concentrated bath, and its own entropy is counted in the energy. Bringing molecules together costs a gas's entropy here, so a barrier from the separate reactants probably grows too fast with temperature, by roughly 15 kJ/mol in 100 K, and these rates give no reliable activation energy."}, "known_errors": "These calculations missed their check against measurements, in every method. On 31 measured rates of molecules in water, ωB97M-V's barriers are 13 kJ/mol (17%) off on average, which is over a hundredfold in rate. It orders 49 of 53 clearly different pairs of molecules' rates rightly, but its differences are about as far off as the measured ones are large. Against 19 etch rates of Si, Ge and their compounds, each taken as one site's barrier, it's 27 kJ/mol (30%) off, and orders only 16 of 21 clear pairs rightly, so it doesn't predict selectivities. Its 22 activation energies are 30 kJ/mol (51%) too low on average. No molecule tested an oxidation, fluoride's attack on Si, or any bond of Si or Ge but Si–O, and nothing tested HfO₂, ZrO₂, a low-k film or any III–V compound but AlN. For four reactions of fluoroborates, ωB97M-V's barriers are 16 kJ/mol (17%) off on average. In our own tests, three new searches in place of the one, with an earlier and less thorough way of following them up, moved 102 barriers by 4 kJ/mol (6%) on average, 13 of them by over 10, and by at most 26. Converging and vibrating the structures again in a triple-zeta basis on every atom moved 21 smaller cases' barriers by 1.2 kJ/mol (1.4%) on average, and by at most 4. The forces leave out the grid's response. Adding it, on a finer grid, moved 34 structures' free energies by 0.3 kJ/mol on average (0.4% of a typical barrier), and by at most 3.", "separate_reactants": {"about": "The zero of every level is the cluster alone at 1 mol/L, and the etchant together with its waters at 27.7 mol/L, which is pure water's 55.3 shared among such clusters, each in the continuum.", "cluster": {"centre": "B2", "centre's_charge": 0.99, "centre's_neighbours": [{"atoms": "B2–O4", "group": "O(Si), which leaves", "length_ang": 1.375, "bond_order": 0.94, "charge": -0.89, "hydrogen_bonds_accepted": 0}, {"atoms": "B2–O1", "group": "OH", "length_ang": 1.367, "bond_order": 1.01, "charge": -0.75, "hydrogen_bonds_accepted": 0, "angle_from_the_leaving_atom": 121}, {"atoms": "B2–O3", "group": "OH", "length_ang": 1.369, "bond_order": 1.0, "charge": -0.75, "hydrogen_bonds_accepted": 0, "angle_from_the_leaving_atom": 119}], "highest_filled_eV": -11.565, "lowest_empty_eV": 0.49}, "etchant_with_its_waters": {"molecules": "2 H₂O", "highest_filled_eV": -11.431}}, "mechanism": "associative: the centre takes a new group, and the bond breaks afterwards", "lowest_path_found": [{"point": "the reactants' complex", "molecules": "BSiH₅O₆ + 2 H₂O", "free_energy_at_25_C_kJ_per_mol": {"ωB97M-V": 12.6, "PBE0-D3(BJ)": 7.5, "r²SCAN-D4": 6.6, "LC-ωPBE-D3(BJ)": 15.2, "CCSD(T)": 14.4, "ωB97M-V in C-PCM": 10.2}, "energy_without_thermal_terms_by_ωB97M-V_kJ_per_mol": -37.9, "centre": "B6", "centre's_charge": 0.98, "centre's_neighbours": [{"atoms": "B6–O5", "group": "O(Si), which leaves", "length_ang": 1.37, "bond_order": 0.95, "charge": -0.88, "hydrogen_bonds_accepted": 0}, {"atoms": "B6–O7", "group": "OH", "length_ang": 1.376, "bond_order": 0.99, "charge": -0.75, "hydrogen_bonds_accepted": 0, "angle_from_the_leaving_atom": 116}, {"atoms": "B6–O8", "group": "OH", "length_ang": 1.364, "bond_order": 1.03, "charge": -0.77, "hydrogen_bonds_accepted": 0, "angle_from_the_leaving_atom": 124}]}, {"point": "saddle 1", "what": "Between the two ends of its descents, B6–O10 forms.", "unstable_mode_per_cm": "202i", "that_mode_mostly_changes": ["B6–O10"], "free_energy_at_25_C_kJ_per_mol": {"ωB97M-V": 40.3, "PBE0-D3(BJ)": 40.7, "r²SCAN-D4": 37.2, "LC-ωPBE-D3(BJ)": 44.2, "CCSD(T)": 45.4, "ωB97M-V in C-PCM": 39.9}, "energy_without_thermal_terms_by_ωB97M-V_kJ_per_mol": -10.8, "centre": "B6", "centre's_charge": 0.92, "centre's_neighbours": [{"atoms": "B6–O5", "group": "O(Si), which leaves", "length_ang": 1.408, "bond_order": 0.87, "charge": -0.9, "hydrogen_bonds_accepted": 0}, {"atoms": "B6–O7", "group": "OH", "length_ang": 1.405, "bond_order": 0.9, "charge": -0.77, "hydrogen_bonds_accepted": 1, "angle_from_the_leaving_atom": 115}, {"atoms": "B6–O8", "group": "OH", "length_ang": 1.398, "bond_order": 0.94, "charge": -0.77, "hydrogen_bonds_accepted": 0, "angle_from_the_leaving_atom": 118}, {"atoms": "B6–O10", "group": "OH₂", "length_ang": 1.932, "bond_order": 0.3, "charge": -0.68, "hydrogen_bonds_accepted": 0, "angle_from_the_leaving_atom": 101}]}, {"point": "intermediate 1", "what": "an adduct", "molecules": "BSiH₇O₇ + H₂O", "free_energy_at_25_C_kJ_per_mol": {"ωB97M-V": 39.1, "PBE0-D3(BJ)": 37.2, "r²SCAN-D4": 34.0, "LC-ωPBE-D3(BJ)": 39.2, "CCSD(T)": 44.6, "ωB97M-V in C-PCM": 39.1}, "energy_without_thermal_terms_by_ωB97M-V_kJ_per_mol": -14.6, "centre": "B6", "centre's_charge": 0.91, "centre's_neighbours": [{"atoms": "B6–O5", "group": "O(Si), which leaves", "length_ang": 1.446, "bond_order": 0.8, "charge": -0.91, "hydrogen_bonds_accepted": 0}, {"atoms": "B6–O7", "group": "OH", "length_ang": 1.426, "bond_order": 0.88, "charge": -0.8, "hydrogen_bonds_accepted": 0, "angle_from_the_leaving_atom": 116}, {"atoms": "B6–O8", "group": "OH", "length_ang": 1.438, "bond_order": 0.84, "charge": -0.79, "hydrogen_bonds_accepted": 1, "angle_from_the_leaving_atom": 112}, {"atoms": "B6–O9", "group": "OH₂", "length_ang": 1.638, "bond_order": 0.51, "charge": -0.62, "hydrogen_bonds_accepted": 0, "angle_from_the_leaving_atom": 102}]}, {"point": "saddle 2", "what": "Between the two ends of its descents, B6–O5 breaks, H17 moves from O9 to O10 and H18 moves from O10 to O5.", "unstable_mode_per_cm": "432i", "that_mode_mostly_changes": ["O5–H18", "O10–H18"], "free_energy_at_25_C_kJ_per_mol": {"ωB97M-V": 83.0, "PBE0-D3(BJ)": 77.1, "r²SCAN-D4": 70.7, "LC-ωPBE-D3(BJ)": 79.3, "CCSD(T)": 91.8, "ωB97M-V in C-PCM": 85.8}, "energy_without_thermal_terms_by_ωB97M-V_kJ_per_mol": 36.9, "centre": "B6", "centre's_charge": 0.9, "centre's_neighbours": [{"atoms": "B6–O5", "group": "O(Si), which leaves", "length_ang": 1.559, "bond_order": 0.62, "charge": -0.85, "hydrogen_bonds_accepted": 1}, {"atoms": "B6–O7", "group": "OH", "length_ang": 1.444, "bond_order": 0.84, "charge": -0.81, "hydrogen_bonds_accepted": 0, "angle_from_the_leaving_atom": 111}, {"atoms": "B6–O8", "group": "OH", "length_ang": 1.462, "bond_order": 0.79, "charge": -0.79, "hydrogen_bonds_accepted": 1, "angle_from_the_leaving_atom": 105}, {"atoms": "B6–O9", "group": "OH", "length_ang": 1.475, "bond_order": 0.79, "charge": -0.78, "hydrogen_bonds_accepted": 1, "angle_from_the_leaving_atom": 104}], "other_changing_bonds": [{"atoms": "O5–H18", "length_ang": 1.281, "bond_order": 0.33}, {"atoms": "O9–H17", "length_ang": 1.694, "bond_order": 0.12}, {"atoms": "O10–H18", "length_ang": 1.145, "bond_order": 0.48}]}, {"point": "the products' complex", "molecules": "SiH₄O₄ + BH₃O₃ + H₂O", "free_energy_at_25_C_kJ_per_mol": {"ωB97M-V": 16.5, "PBE0-D3(BJ)": 11.4, "r²SCAN-D4": 10.3, "LC-ωPBE-D3(BJ)": 18.9, "CCSD(T)": 18.9, "ωB97M-V in C-PCM": 17.0}, "energy_without_thermal_terms_by_ωB97M-V_kJ_per_mol": -37.3, "centre": "B6", "centre's_charge": 0.99, "centre's_neighbours": [{"atoms": "B6–O5", "group": "OH(Si), which leaves", "length_ang": 4.874, "bond_order": 0, "charge": -0.94, "hydrogen_bonds_accepted": 0}, {"atoms": "B6–O7", "group": "OH", "length_ang": 1.359, "bond_order": 1.04, "charge": -0.76, "hydrogen_bonds_accepted": 0}, {"atoms": "B6–O8", "group": "OH", "length_ang": 1.369, "bond_order": 1.01, "charge": -0.75, "hydrogen_bonds_accepted": 0}, {"atoms": "B6–O9", "group": "OH", "length_ang": 1.389, "bond_order": 0.92, "charge": -0.72, "hydrogen_bonds_accepted": 2}]}], "barrier": {"at_25_C_kJ_per_mol": {"ωB97M-V": 83.0, "PBE0-D3(BJ)": 77.1, "r²SCAN-D4": 70.7, "LC-ωPBE-D3(BJ)": 79.3, "CCSD(T)": 91.8, "ωB97M-V in C-PCM": 85.8}, "range_over_the_methods_kJ_per_mol": 21.1, "that_range_as_percent_of_ωB97M-V's_barrier": 25, "by_ωB97M-V_it_runs": "from the separate reactants to saddle 2", "its_parts_by_ωB97M-V_kJ_per_mol": {"energy_in_a_vacuum": 36.5, "the_continuum": 0.4, "zero_point_energy": 3.0, "thermal_enthalpy": -6.3, "minus_T_times_entropy": 49.4}, "the_same_rise_by_the_structures'_B3LYP-D4_kJ_per_mol": 79.7}, "rates": [{"celsius": 25, "barrier_by_ωB97M-V_kJ_per_mol": 83.0, "log10_of_the_rate_per_second_in_pure_water": {"ωB97M-V": -1.8, "PBE0-D3(BJ)": -0.7, "r²SCAN-D4": 0.4, "LC-ωPBE-D3(BJ)": -1.1, "CCSD(T)": -3.3, "ωB97M-V in C-PCM": -2.2}}, {"celsius": 80, "barrier_by_ωB97M-V_kJ_per_mol": 92.1, "log10_of_the_rate_per_second_in_pure_water": {"ωB97M-V": -0.8, "PBE0-D3(BJ)": 0.1, "r²SCAN-D4": 1.1, "LC-ωPBE-D3(BJ)": -0.2, "CCSD(T)": -2.0, "ωB97M-V in C-PCM": -1.2}}, {"celsius": 160, "barrier_by_ωB97M-V_kJ_per_mol": 105.2, "log10_of_the_rate_per_second_in_pure_water": {"ωB97M-V": 0.3, "PBE0-D3(BJ)": 1.0, "r²SCAN-D4": 1.8, "LC-ωPBE-D3(BJ)": 0.7, "CCSD(T)": -0.8, "ωB97M-V in C-PCM": -0.1}}], "net_reaction": {"about": "That bond's reaction with the neutral reagent, between separate molecules in the continuum with no explicit water, each at 1 mol/L but for water, which is pure. Against eight measured equilibria, ωB97M-V's net reactions are 28 kJ/mol (109%) too favourable for the four in which HF replaces a borate's OH, and 6 (47%) off on average for the rest.", "smiles": "O + OB(O)O[Si](O)(O)O >> OB(O)O + O[Si](O)(O)O", "free_energy_at_25_C_kJ_per_mol": {"ωB97M-V": -10.5, "PBE0-D3(BJ)": -11.5, "r²SCAN-D4": -11.2, "LC-ωPBE-D3(BJ)": -10.7, "CCSD(T)": -9.6, "ωB97M-V in C-PCM": -9.5}, "energy_without_thermal_terms_by_ωB97M-V_kJ_per_mol": 4.2}, "other_saddles_or_held_points": {"about": "These are the structures' own B3LYP-D4 energies, with no thermal terms, above the reactants' complex. None is on the paths above.", "list": [{"between": ["the products' complex", "an adduct"], "is_a_saddle": true, "energy_kJ_per_mol": 69.4, "changing_bonds_ang": ["O–B 1.79"]}]}, "starts_in_the_search": 8854, "series": ["B–OSi(OH)₃, with OH or F on the centre, in which what changes is the number of F groups on the centre", "B(OH)₂ bound to a bridge, in which what changes is the group that leaves", "B(OH)₂–OSi(OH)₃ with each etchant"], "structures_ang": {"the separate cluster": ["O 2.422 1.452 0.560", "B 1.533 0.458 0.258", "O 1.956 -0.838 0.142", "O 0.203 0.745 0.060", "Si -1.135 -0.137 -0.262", "O -1.400 -1.011 1.094", "O -0.992 -1.056 -1.603", "O -2.360 0.864 -0.652", "H 2.009 2.328 0.617", "H 2.907 -0.954 0.293", "H -2.158 -1.614 1.121", "H -0.351 -1.783 -1.606", "H -2.633 1.546 -0.021"], "the reactants' complex": ["O -1.290 3.042 -0.272", "Si -0.801 1.502 -0.051", "O -1.821 0.619 -0.970", "O -0.885 1.145 1.538", "O 0.740 1.326 -0.555", "B 1.718 0.557 -1.127", "O 2.893 1.204 -1.434", "O 1.596 -0.775 -1.394", "O -0.767 -1.875 -0.587", "O -0.383 -1.496 2.106", "H -0.830 3.755 0.193", "H -1.633 -0.349 -0.965", "H -0.673 0.221 1.817", "H 3.555 0.615 -1.825", "H 0.741 -1.193 -1.129", "H -1.019 -2.752 -0.915", "H -0.688 -1.949 0.393", "H -0.970 -1.890 2.773", "H 0.517 -1.705 2.405"], "saddle 1": ["O 2.082 0.604 0.496", "Si 1.527 -0.878 0.099", "O 2.517 -1.965 0.813", "O 1.619 -1.193 -1.509", "O -0.020 -1.066 0.579", "B -1.252 -0.939 -0.092", "O -1.163 -0.780 -1.486", "O -2.348 -1.653 0.402", "O 0.294 2.584 -0.118", "O -1.771 0.853 0.409", "H 1.501 1.374 0.285", "H 2.863 -1.771 1.696", "H 0.751 -1.142 -1.954", "H -2.014 -0.868 -1.937", "H -2.248 -1.880 1.337", "H 0.338 2.902 -1.035", "H 0.316 3.385 0.431", "H -1.062 1.518 0.219", "H -1.931 0.914 1.365"], "intermediate 1": ["O -0.649 3.106 -0.439", "Si 0.028 1.691 0.020", "O 1.653 1.785 -0.182", "O -0.397 1.493 1.601", "O -0.567 0.416 -0.768", "B 0.023 -0.853 -1.132", "O -0.203 -1.279 -2.475", "O 1.410 -0.923 -0.757", "O -0.817 -1.901 -0.193", "O -0.780 -1.150 2.288", "H -0.420 3.471 -1.307", "H 2.028 0.905 -0.397", "H -0.144 2.162 2.256", "H -1.126 -1.162 -2.741", "H 1.890 -1.610 -1.239", "H -0.783 -1.667 0.800", "H -0.511 -2.818 -0.289", "H -0.009 -1.484 2.771", "H -0.624 -0.181 2.185"], "saddle 2": ["O -0.266 2.416 0.742", "Si 0.826 1.225 0.975", "O 2.295 1.592 0.361", "O 1.178 0.968 2.547", "O 0.178 -0.133 0.303", "B -0.678 -0.148 -0.999", "O 0.092 0.340 -2.119", "O -1.788 0.763 -0.724", "O -1.093 -1.557 -1.139", "O 0.260 -2.467 0.824", "H -1.023 2.085 0.193", "H 2.354 1.777 -0.589", "H 0.453 0.806 3.168", "H 0.822 -0.256 -2.337", "H -2.252 1.005 -1.537", "H -1.076 -1.840 -2.063", "H -0.361 -2.538 0.033", "H 0.327 -1.327 0.743", "H -0.250 -2.710 1.618"], "the products' complex": ["O -0.120 1.847 0.054", "Si -1.516 1.243 -0.599", "O -2.428 2.383 -1.326", "O -1.014 0.155 -1.706", "O -2.483 0.634 0.558", "B 2.073 -0.971 -0.096", "O 2.182 0.346 0.220", "O 3.164 -1.798 -0.105", "O 0.833 -1.511 -0.415", "O -1.131 -1.404 1.715", "H -0.183 2.415 0.837", "H -2.052 2.888 -2.062", "H -0.358 -0.507 -1.396", "H 1.344 0.863 0.170", "H 3.989 -1.345 0.125", "H 0.875 -2.446 -0.674", "H -0.400 -1.521 1.074", "H -0.695 -1.159 2.547", "H -2.080 -0.111 1.078"]}, "run_times": ["search by a learned potential (OrbMol-v2) plus a model of solvation, 2 runs (13 to 19 atoms): 172 to 1,249 s each on 16 vCPUs (AMD EPYC).", "convergence of saddles, with the descents to their ends, by B3LYP-D4 in C-PCM water, in PySCF, 10 runs (19 atoms): 55 to 933 s each on 8 vCPUs (AMD EPYC, Intel Xeon).", "relaxation of the lowest candidates by B3LYP-D4 in C-PCM water, in PySCF, 3 runs (19 atoms): 196 to 212 s each on 8 vCPUs (AMD EPYC, Intel Xeon).", "vibrations by B3LYP-D4 in C-PCM water, in PySCF, 6 runs (13 to 19 atoms): 165 to 404 s each on 16 vCPUs (AMD EPYC, Intel Xeon).", "def2-TZVPD single points in PySCF, in four functionals in SMD water, and in ωB97M-V also in C-PCM and a vacuum, 12 runs (3 to 19 atoms): 18 to 504 s each on 4 vCPUs (AMD EPYC, Intel Xeon).", "relaxation of the lowest candidates by B3LYP-D4 in C-PCM water, in PySCF, 5 runs (3 to 13 atoms): 16 to 233 s each on 4 vCPUs (AMD EPYC).", "search by a learned potential (OrbMol-v2) plus a model of solvation, 4 runs (3 to 9 atoms): 10 to 208 s each on 4 vCPUs (AMD EPYC).", "vibrations by B3LYP-D4 in C-PCM water, in PySCF, 4 runs (3 to 9 atoms): 7 to 62 s each on 4 vCPUs (AMD EPYC)."]}